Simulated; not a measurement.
{"formula": "BiAmO3", "space_group": "C2/m", "property": "orbital make-up of the electronic states", "method": {"name": "r²SCAN, with Löwdin's projections of the states", "program": "our DFT code", "known_error": "In our tests on 61 crystals, our DFT code and VASP agreed within 0.05 eV on a centre and 1 point on a share nine times in ten, but another choice of orbitals often changes a share by 10 to 60% of itself, and typically moves a centre by 0.1 eV, or by 0.3 for an early metal's d and 0.7 for a metal's p."}, "notes": ["Our DFT code projects the states on free atoms' orbitals, made orthogonal by Löwdin's method, and our own script averages over energy, so counts and shares are approximate.", "A shell's centre is the mean energy of the middle 80% of its filled states, over all its element's atoms, and its marks are the means around their 10% and 90% points. Its count includes its share of the bonds, so a formally empty shell has one too.", "What a shell has below the lowest energy that is counted, as in the 2s bands of N, O and F, is left out, so its count can be short.", "Energies are from the valence-band top, and states are counted down to −12 eV, or −17 for Bi 6s. A shell may have gaps between its marks, so its centre is a mean and needn't be a level. Weight in a distant band can pull a mark far out, and the centre too.", "In reality the 5f states of Am are much changed by spin–orbit coupling and by correlation, which are left out, so their figures are only a rough guide.", "The shares of the highest filled and the lowest empty state are means over any states that are degenerate with them. Those within 0.3 eV can differ, since a flatter band nearby can outweigh that state.", "The rest of the states lies in shells that aren't named, such as most elements' outer s, or in no orbital, as between the atoms. Most metals' empty p shells aren't projected on, so their neighbours' counts and shares take in part of that weight.", "The d shell of Am is wide enough to take in part of the neighbours' states, so its weight in the filled states can be too high.", "These states are calculated without spin–orbit coupling, which would split Bi 6p, and could mix or swap the make-up of the band edges.", "The remaining notes are on the crystal's structure and ground state.", "Nearly all the compounds of Am from which the hull is built are copies of like elements' compounds, so a missing competing phase is likelier than usual.", "A partly filled 5f shell has several states in r²SCAN, and a calculation can end in one that is up to 0.1 eV per atom above the lowest, with another gap and another ranking of the magnetic orders. In our tests against measurement, r²SCAN bound trivalent americium too weakly, by about 0.8 eV for each Am atom, and tetravalent by 0.4. So it can make americium divalent where it really isn't.", "The ground state's moments on americium are the spins alone, without the orbital moments that spin–orbit coupling brings. In trivalent americium, the usual kind, the orbital moment cancels the spin, so americium may really have no moment.", "r²SCAN puts the filled 5f levels of americium too high and the empty ones too low, so the real gap may be much wider than r²SCAN's, as it was by 1.5 to 2 eV in our tests of three dioxides.", "The ground state's two gaps alone don't show whether spin–orbit coupling has inverted the bands.", "With spin–orbit coupling a gap in r²SCAN is usually too narrow, unless the bands are inverted, so it needn't be nearer the real one than the gap without.", "r²SCAN can choose the wrong magnetic order, or give one to a crystal that really has none."], "caution": "The crystal's structure or ground state is in some doubt; see the notes after the results.", "values": {"filled_shells": {"Bi 6s": {"electrons_per_atom": 1.6, "centre_eV": -10.32, "lower_mark_eV": -11.9, "upper_mark_eV": -3.3}, "Bi 6p": {"electrons_per_atom": 1.5, "centre_eV": -5.35, "lower_mark_eV": -6.6, "upper_mark_eV": -2.8}, "Am 6d": {"electrons_per_atom": 1.1, "centre_eV": -4.72, "lower_mark_eV": -7.0, "upper_mark_eV": -2.9}, "Am 5f": {"electrons_per_atom": 6.2, "centre_eV": -0.96, "lower_mark_eV": -2.7, "upper_mark_eV": -0.4}, "O 2p": {"electrons_per_atom": 4.9, "centre_eV": -4.21, "lower_mark_eV": -6.2, "upper_mark_eV": -2.8}}, "shares_within_0.3_eV_of_the_valence_band_top_percent": {"Am 5f": 80, "O 2p": 17, "Am 6d": 1, "the rest": 2}, "shares_within_0.3_eV_of_the_conduction_band_bottom_percent": {"Am 5f": 77, "O 2p": 10, "Bi 6p": 6, "Am 6d": 2, "Bi 6s": 1, "the rest": 4}, "shares_of_the_highest_filled_state_percent": {"Am 5f": 77, "O 2p": 21, "Am 6d": 1, "the rest": 2}, "shares_of_the_lowest_empty_state_percent": {"Am 5f": 73, "Bi 6p": 10, "O 2p": 10, "Am 6d": 3, "the rest": 4}}, "structure": {"cell": {"a": 12.985, "b": 3.917, "c": 6.919, "beta": 105.45}, "sites": [["Bi", "4i", 0.1108, 0, 0.3644], ["Am", "4i", 0.3729, 0, 0.0866], ["O", "4i", 0.0604, 0, 0.7115], ["O", "4i", 0.1971, 0, 0.1114], ["O", "4i", 0.4305, 0, 0.7843]], "relaxed_in": "r²SCAN", "starting_structure": "a guess, made by putting other elements into another crystal's structure, with its cell estimated from like compounds, by learned potentials and a fit to DFT's volumes"}, "ground_state": {"method": "r²SCAN", "program": "our DFT code", "energy_above_hull_meV_per_atom": 50, "magnetic_order": "antiferromagnetic"}, "notes_on_the_results": {"notes": ["The remaining notes are on the crystal's structure and ground state.", "The crystal's relaxation moved far from the starting structure."]}, "run_times": {"this_property": ["Our DFT code, r²SCAN single point with density of states (20 atoms, 120 k-points, 630-point k-mesh for the density of states, spin-polarised): 2.1 min on 16 vCPUs (Intel Xeon)."]}}